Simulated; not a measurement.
{"formula": "BaSr3S4", "space_group": "P4/mmm", "property": "surface energy and band edges", "of": {"face": "(0 0 1)", "terminations": ["SrS, with SrS at 2.99 Å and SrS at 5.98 Å beneath it as cut", "BaS, with SrS at 3.12 Å beneath it as cut"]}, "method": {"name": "r²SCAN+rVV10 on a slab, with HSE06 for the band edges that are marked so", "program": "dft", "known_error": "In our tests on ten faces, ionisation energies were on average 0.4 eV off in HSE06 and 0.8 in r²SCAN, and up to 1.1 and 1.7 too low (MgO), and seven faces' affinities 0.3 and 0.4 eV off on average, and up to 0.9 and 1.2; the surface energy is untested."}, "notes": ["The band edges are the crystal's own, and leave out the face's states in the gap, which either side may hold.", "The cut breaks 5.3 Ba–S (3.14 Å) and 5.3 Sr–S (3.11 Å) bonds per nm², for the two new faces together.", "The slab's two sides differ, so its energy and stress are their means, and any pair of numbers is in the order of the terminations.", "The slab is bare and stoichiometric. A learned potential (PET-OMat) chose its cut and starting positions, from which r²SCAN+rVV10 relaxed it, with its middle held. A reconstruction may have been missed.", "The remaining notes are on the crystal's structure and ground state.", "The gap in r²SCAN+rVV10 is typically 20 to 30% too narrow, by our tests."], "caution": "The crystal's structure or ground state is in some doubt; see the notes after the results.", "values": {"mean_surface_energy_J_per_m2": 0.49, "ionisation_energy_eV": [4.86, 4.21], "electron_affinity_eV": [2.2, 1.55], "ionisation_energy_hse06_eV": [5.21, 4.54], "electron_affinity_hse06_eV": [1.94, 1.27], "filled_surface_states_above_valence_top_eV": 0.11, "mean_tensile_surface_stress_averaged_over_directions_N_per_m": 0.8, "outer_atoms_move_out_from_slab_middle_A": [{"Sr": -0.07, "S": 0.02}, {"Ba": -0.03, "S": -0.1}]}, "structure": {"cell": {"a": 4.333, "c": 12.228}, "sites": [["Ba", "1a", 0, 0, 0], ["Sr", "1b", 0, 0, 0.5], ["Sr", "2h", 0.5, 0.5, 0.2544], ["S", "1c", 0.5, 0.5, 0], ["S", "1d", 0.5, 0.5, 0.5], ["S", "2g", 0, 0, 0.2568]], "relaxed_in": "r²SCAN+rVV10", "starting_structure": "a calculated one from the Open Quantum Materials Database", "slab": {"atoms": 16, "thickness_A": 24.5, "surface_cell": {"a": 4.33, "b": 4.33, "gamma": 90.0}}}, "ground_state": {"method": "r²SCAN+rVV10", "program": "dft", "energy_above_hull_meV_per_atom": 23, "magnetic_order": "none"}, "notes_on_the_results": {"notes": ["The remaining notes are on the crystal's structure and ground state.", "Another structure of this formula, one from Alexandria in space group Cmmm, lies 7 meV per atom below the crystal."]}, "run_times": {"this_property": ["The learned potential PET-OMat, first guess at the structure, which DFT may not use (8 atoms): 9 s on 4 vCPUs (Intel Xeon).", "The learned potential PET-OMat, screening and relaxations of candidate slabs, 3 runs (at most 128 atoms): from 38 s (1 face) to 2.3 min (14 faces) on 16 vCPUs (AMD EPYC), summing to 3.6 min.", "r²SCAN+rVV10 single point, 10 runs: from 9 s (8 atoms, 50 k-points) to 27 s (32 atoms, 2 k-points, cell with vacuum) on 4 vCPUs, summing to 2.5 min.", "r²SCAN+rVV10 single point, 8 runs (cell with vacuum): from 12 s (32 atoms, 8 k-points) to 50 s (96 atoms, 4 k-points) on 16 vCPUs (AMD EPYC), summing to 3.5 min.", "r²SCAN+rVV10 relaxation in a fixed cell (8 atoms, 16 k-points, cell with vacuum, 4 steps): 18 s on 4 vCPUs (Intel Xeon).", "r²SCAN+rVV10 relaxation in a fixed cell, 7 runs (cell with vacuum): from 14 s (16 atoms, 16 k-points, 5 steps) to 1.8 min (64 atoms, 3 k-points, 4 steps) on 16 vCPUs, summing to 4.8 min.", "r²SCAN+rVV10 single point with band energies, 4 runs (cell with vacuum): from 32 s (16 atoms, 25 k-points, bands at 23 k-points) to 2.0 min (96 atoms, 4 k-points, bands at 10 k-points) on 16 vCPUs, summing to 5.0 min.", "r²SCAN+rVV10 single point with band energies (8 atoms, 36 k-points, bands at 1 k-point): 9 s on 4 vCPUs (Intel Xeon).", "HSE06 single point with band energies (8 atoms, 36 k-points, bands at 1 k-point): 9 s on 16 vCPUs (AMD EPYC).", "HSE06 single point, 4 runs (cell with vacuum): from 8 s (8 atoms, 9 k-points) to 3.0 min (64 atoms, 2 k-points) on 16 vCPUs, summing to 4.0 min.", "Together these used 5.8 vCPU-hours.", "These runs were for 4 cuts of its faces together."]}}